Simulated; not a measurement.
{"formula": "CrN", "space_group": "Fm-3m", "property": "phonon spectrum", "method": {"name": "harmonic phonons by finite displacements in r²SCAN", "program": "The DFT code for the forces and phonopy 4.13 for the dynamical matrices, with our own scripts for the force constants, their interpolation and the sums", "known_error": "In our tests of r²SCAN on magnetic insulators, mostly with a U, the highest optical frequency at Γ, without any longitudinal shift, was typically 1% from the measured one and at worst 35% (17 crystals), and the entropy, which lacks the spins' part, up to 22% too low (4). Those tests had phonopy's usual interpolation, and not this one, which hasn't been tested against measurement. It's least sure for the softest sound waves, which it can make too stiff or too soft, and so for the displacements, above all in layers, chains or molecules."}, "notes": ["The force constants are from frozen waves at 9 distinct wavevectors, on a superlattice that is at least 8 Å across.", "In its magnetic state the force constants repeat in a cell 2 times the primitive one, in which modes are counted.", "The LO–TO splitting is from Born charges and ε∞ found by perturbation theory with PBEsol+U, on the crystal as relaxed in PBEsol+U, so the longitudinal modes and the highest frequency are less sure than the rest.", "The modes are counted in a larger cell than the crystal's primitive one, and each wave holds several of the crystal's own. So Γ, the zone's boundary and a wave that doubles the cell are here the larger cell's, and no frequency counts as the crystal's value at one of those.", "On a superlattice under 10 Å across the displacements may be off by 5% or more, since it has few of the long waves on which they rest.", "The sums over the modes are given whether or not the crystal survives to each temperature, and leave out anharmonicity, thermal expansion and the spins' part.", "An instability between the calculated wavevectors could be missed, as could a weak one to a uniform strain.", "The Debye temperature is that of a Debye spectrum with the same mean frequency, and can lie far from the usual one, which rests on the sound waves.", "Wavevectors q are in the reciprocal axes of the conventional cell.", "The remaining notes are on the crystal's structure and ground state.", "r²SCAN can choose the wrong magnetic order, or give one to a crystal that really has none."], "caution": "The crystal's structure or ground state is in some doubt; see the notes after the results.", "structure": {"cell": {"a": 4.142}, "sites": [["Cr", "4a", 0, 0, 0], ["N", "4b", 0.5, 0.5, 0.5]], "relaxed_in": "r²SCAN", "starting_structure": "a measured one from the Crystallography Open Database"}, "values": {"has_imaginary_modes": false, "highest_frequency_cm-1": 690, "dispersion_in_the_larger_cell_cm-1": {"(ζ, 0, 0)": {"ζ = 0": [0, 0, 0, 230, 233, 321, 349, 423, 436, 492, 552, 612], "ζ = 1/4*": [95, 100, 193, 253, 261, 314, 357, 458, 467, 546, 552, 637], "ζ = 1/2*": [168, 177, 268, 291, 298, 305, 386, 485, 503, 535, 622, 654], "ζ = 3/4*": [211, 213, 248, 257, 328, 333, 425, 497, 514, 515, 539, 591], "ζ = 1": [218, 218, 231, 231, 335, 335, 443, 443, 492, 492, 535, 535]}, "(ζ, ζ, 0)": {"ζ = 0": [0, 0, 0, 230, 233, 321, 400, 423, 436, 492, 552, 580], "ζ = 1/8*": [70, 94, 125, 237, 249, 318, 416, 453, 464, 510, 549, 587], "ζ = 1/4*": [135, 157, 225, 246, 280, 311, 465, 470, 536, 548, 551, 610], "ζ = 3/8*": [188, 194, 241, 284, 301, 306, 453, 517, 527, 579, 624, 642], "ζ = 1/2": [211, 218, 225, 297, 303, 315, 434, 506, 560, 584, 654, 655]}, "(ζ, ζ, ζ)": {"ζ = 0": [0, 0, 0, 230, 233, 321, 385, 400, 423, 492, 552, 615], "ζ = 1/8*": [104, 107, 146, 236, 247, 322, 414, 419, 460, 506, 559, 622], "ζ = 1/4*": [184, 184, 244, 245, 285, 338, 475, 478, 516, 536, 593, 639], "ζ = 3/8*": [228, 233, 245, 255, 353, 366, 532, 538, 544, 559, 653, 665], "ζ = 1/2": [243, 243, 252, 252, 378, 378, 553, 553, 567, 567, 680, 680]}}, "density_of_states": {"bin_width_cm-1": 40, "percent_of_modes": [0, 0, 1, 1, 3, 10, 16, 8, 9, 4, 3, 6, 10, 13, 4, 6, 8, 0]}, "mean_frequency_cm-1": 405, "mean_frequency_by_element_cm-1": {"Cr": 280, "N": 530}, "debye_temperature_of_the_mean_frequency_K": 777, "widest_gap_cm-1": 0, "zero_point_energy_meV_per_atom": 75.3, "vibrational_free_energy_meV_per_atom": {"50 K": 75, "100 K": 75, "200 K": 70, "298 K": 59, "600 K": -10, "1000 K": -156}, "vibrational_entropy_J_per_K_mol_atoms": {"50 K": 0.2, "100 K": 1.8, "200 K": 7.9, "298 K": 14.2, "600 K": 28.8, "1000 K": 40.8}, "isochoric_heat_capacity_J_per_K_mol_atoms": {"50 K": 0.7, "100 K": 4.8, "200 K": 13.3, "298 K": 18.1, "600 K": 22.9, "1000 K": 24.2}, "isochoric_specific_heat_at_298_K_J_per_g_K": 0.548, "mean_on_site_force_constant_N_per_m": {"Cr": 258, "N": 240}, "rms_displacement_along_one_axis_at_298_K_Å": {"Cr": 0.051, "N": 0.058}, "rms_displacement_along_one_axis_at_0_K_Å": {"Cr": 0.035, "N": 0.049}}, "measured": ["The measured highest infrared-active phonon that isn't an LO mode is about 403 cm⁻¹, at room temperature, by far-infrared ellipsometry, on a film (Dinh et al., arXiv:2511.22484, 2025).", "A measured frequency includes anharmonicity, which a harmonic one leaves out, and a mode that the measurement doesn't see can lie higher.", "Measured: heat capacity 51 J/(mol K), or 25.5 J/(K·mol of atoms) (rock-salt, 298 K).", "Measured: heat capacity 11 cal/(mol K) (298 K).", "Measured: heat capacity 52.4 J/(mol K).", "Measured: standard entropy 38 J/(mol K) (298 K).", "Measured: standard entropy 37.4 J/(mol K) (298 K).", "Measured: standard entropy 38 J/(mol K), or 19 J/(K·mol of atoms) (298 K)."], "ground_state": {"method": "r²SCAN", "program": "dft", "energy_above_hull_meV_per_atom": 0, "magnetic_order": "antiferromagnetic"}, "notes_on_the_results": {"notes": ["For the interpolation, each force constant, apart from the dipoles' part, which is summed by Ewald's method, is shared among its pair's periodic images, with weights that fall as the seventh power of their distance, and the shares are then adjusted to meet Born and Huang's conditions of rotational invariance and zero stress. That leaves the modes at the superlattice's own wavevectors as they were calculated.", "Calculated apart, the lowest mode is 92 cm⁻¹ at q = (1/6, 1/6, 0), where the interpolation gives 92.", "One further wave was calculated apart, and the interpolation doesn't use it.", "At Γ the optical modes are at 230, 233, 302, 321, 400, 423, 436, 492 and 552 cm⁻¹. That is without the field of a longitudinal wave, with which the highest is 660 cm⁻¹.", "On the zone's boundary, where a wave doubles the cell, the lowest mode at the softest points is 179 cm⁻¹ at q = (1/2, 0, 0), 211 cm⁻¹ at q = (1/2, 1/2, 0), 218 cm⁻¹ at q = (1, 0, 0) and 243 cm⁻¹ at q = (1/2, 1/2, 1/2). The softest has 83% of its kinetic energy on Cr and 17% on N. Cr moves furthest.", "The spectrum has no gap wider than 6 cm⁻¹.", "The forces are those of its calculated antiferromagnetic order at 0 K.", "The dispersion's lines are in the reciprocal axes of the conventional cell, and run from Γ up to the wave that doubles the cell in which modes are counted, so each point also has the modes that are folded onto it. A point with * is interpolated, which is least sure for the lowest branches, and can make a real mode imaginary, or an imaginary one real. At ζ = 0 the longitudinal modes have their shift for that direction. On a superlattice under 10 Å across, a low mode with * can be off by half or more, as one was in our test of HfVGe. The moments make some equivalent directions unlike. Each line is only one of those, and its indices don't say which.", "The remaining notes are on the crystal's structure and ground state.", "In its magnetic order, a distortion strains the crystal by up to 1.7% and shifts atoms by up to 0.08 Å, which is averaged out in the structure that is given.", "Calculated moments can open a gap as narrow as this crystal's in one that is really a metal, as r²SCAN's do in TaSe₂, though a real gap may also be wider."]}, "run_times": {"this_property": ["r²SCAN single point, 2 runs (8 atoms, spin-polarised): 31 s (768 k-points) and 33 s (720 k-points) on 4 vCPUs (Intel Xeon).", "r²SCAN single point, 26 runs (spin-polarised): from 42 s (8 atoms, 768 k-points) to 4.6 min (32 atoms, 192 k-points) on 16 vCPUs (Intel Xeon), summing to 46 min.", "PBEsol+U single point, 14 runs (8 atoms, spin-polarised): from 2 s (80 k-points, light settings) to 17 s (640 k-points) on 4 vCPUs (Intel Xeon), summing to 1.7 min.", "PBEsol+U search for the lowest filling of the orbitals, 2 runs (8 atoms, 32 k-points, spin-polarised, light settings): 2 s each on 4 vCPUs (Intel Xeon).", "PBEsol+U relaxation (8 atoms, 240 k-points, spin-polarised, 7 steps): 54 s on 4 vCPUs (Intel Xeon).", "PBEsol+U single point with band energies (8 atoms, 540 k-points, bands at 301 k-points, spin-polarised): 7 s on 16 vCPUs (Intel Xeon).", "PBEsol+U single point with band energies, 3 runs (8 atoms, 540 k-points, spin-polarised): from 12 s (bands at 28 k-points) to 12 s (bands at 10 k-points) on 4 vCPUs (Intel Xeon), summing to 36 s.", "PBEsol+U DFPT permittivity and Born charges with their ground state (8 atoms, 540 k-points, 6,048-point k-mesh for the field's response in a reduced basis, spin-polarised): 14 min on 32 vCPUs (Intel Xeon).", "phonopy, phonon spectrum and thermal properties from given force constants (4 atoms): 2 s on 4 vCPUs (AMD EPYC).", "phonopy, phonon spectrum and thermal properties from given force constants (4 atoms): 3 s on 1 vCPU (Intel Xeon).", "phonopy, phonon density of states from given force constants (4 atoms): 1 s on 1 vCPU (Intel Xeon).", "phonopy, phonon dispersion from given force constants (4 atoms): 1 s on 1 vCPU (Intel Xeon).", "Together these used 20 vCPU-hours."]}}